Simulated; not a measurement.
{"fragment": "Al(CH3CH(CH2)CH3)3", "formula": "AlC12H27", "abbreviations": {"CH3CH(CH2)CH3": "isobutyl, C4H9"}, "face": "RuAl(110)", "about": "Part of a network of reactions for the thermal atomic layer deposition of RuAl on itself. The slab was cut from the crystal at rev-vdW-DF2's lattice (a = 2.993 Å), and is 6.3 Å thick, with its lowest 50% of atoms held and Al and Ru outermost. In rev-vdW-DF2 its surface energy is 42% above that of the lowest face that was tried, (100), at chemical potentials midway between those of the film's equilibria with its two neighbouring solids. In rev-vdW-DF2's tests of this slab with Cl, CO and an adatom, a finer k-mesh than the energies' moved an energy of adsorption by up to 0.007 eV (0.4%), a wider cell (where the site was the same) by 0.01 eV (0.6%), and more held layers by 0.05 eV (2.7%), where the percentages are of those energies' mean size. The clean slab has no moment in rev-vdW-DF2, but r²SCAN+rVV10 has a magnetic state that is 1 meV an atom lower, which isn't used.", "method": "Plane-wave PAW DFT. rev-vdW-DF2 made the structures and vibrations, from starts that learned potentials proposed, and r²SCAN+rVV10, optB88-vdW and RPBE are single points on those structures. optB88-vdW is close kin to rev-vdW-DF2, so their agreement shows little, and RPBE has no dispersion, so it binds large fragments too weakly. A star marks what is adsorbed. Each fragment is alone in its cell on a clean face, where a film that grows is crowded and rough. Energies are electronic, with no zero-point energy unless they say so. The slab is Al56Ru56, with its lowest 56 atoms held, in a cell of 1.77 nm² by 25 Å, with a dipole correction. Its k-mesh is 2×2 shifted for structures and 3×3 shifted for energies, which are extrapolated from a Gaussian smearing of 0.2 eV. Each energy had a search for lower electronic states. rev-vdW-DF2's also tested for a magnet, and the other methods have spin only where it found one. Free molecules and solids were relaxed in rev-vdW-DF2 too, in cells and meshes of their own, and each method has one cutoff for them and the slab. Atoms count as bonded within 1.22 times the sum of their covalent radii plus 0.1 Å, and hollows of different stacking aren't told apart. Wavenumbers are with the slab held still, so by the reduced mass the stretch of a bond to one of its atoms is too low, by up to about half where that atom is much the lighter.", "search": "The learned potential PET-MAD relaxed 112 starts, which were made by bringing the free molecule down onto the face, and as that could put its centre on the slab, 72 more that were docked. It then tried 96 changes to the lowest. Another learned potential relaxed 144 more starts. DFT relaxed 4 of the proposed structures.", "known_errors": ["Against 9 binding energies of H, O and small molecules on Ru, Rh and Ir, derived from measurements, the mean absolute error was 0.33 eV (29% of the mean size) in rev-vdW-DF2, 0.49 (43%) in r²SCAN+rVV10, 0.33 (29%) in optB88-vdW and 0.29 (25%) in RPBE. In rev-vdW-DF2, all of them were too strong. RPBE's error is mostly that of NH₃ and two alkanes, which it binds too weakly or not at all. In rev-vdW-DF2, 7 differences between them of over 0.2 eV (0.61 on average) were 25% off, and 100% had the right sign. So rev-vdW-DF2 missed our pass mark (0.2 eV and 25%, with differences under 50% off and 85% right in sign). Trends between faces are barely tested. No measured case had a halogen, a precursor or a large ligand, or was on Mo or a compound.", "In all 26 whole reactions that were checked against tabulated enthalpies (of metal halides, carbonyls and RuO₄), all four methods put the way from the gaseous precursor to the film too far uphill, by a mean 1.6 to 1.9 eV a molecule (47% to 57% of the mean size). Their spread doesn't show this error, and how it's shared among the steps is unknown.", "A random 75 early fragments were searched again, about three times as hard and from another seed. In rev-vdW-DF2 that found a state over 0.1 eV lower (3% of a mean formation energy) in 6 of them, by at most 0.8 eV. The larger ones among them had had about 50 to 65 starts on PET-MAD, where later ones have 112."], "adsorption_energy_eV": {"reaction": "Al(CH3CH(CH2)CH3)3(g) → Al(CH3CH(CH2)CH3)3*", "rev-vdW-DF2": -2.67, "r²SCAN+rVV10": -3.06, "optB88-vdW": -2.66, "RPBE": -0.14, "range": "2.92 eV, 137% of their mean size (0.40 eV without RPBE)", "signs": "agree"}, "formation_energy_eV": {"reaction": "Al(solid) + 12 CH4(g) → Al(CH3CH(CH2)CH3)3* + 10.5 H2(g)", "rev-vdW-DF2": 5.14, "r²SCAN+rVV10": 5.71, "optB88-vdW": 4.92, "RPBE": 9.51, "range": "4.59 eV, 73% of their mean size (0.79 eV without RPBE)", "signs": "agree"}, "desorption": {"about": "Whole, by detailed balance with an ideal gas, assuming that every collision sticks with no barrier, on 15 sites a nm². It may react sooner. The adsorbate's atoms vibrate harmonically on a rigid slab, with imaginary modes and those under 50 cm⁻¹ raised to that, which understates the entropy of what is loosely bound.", "°C": [200, 300, 400], "rev-vdW-DF2_zero_point_change_on_adsorbing_eV": -0.11, "free_energy_of_adsorption_at_10_Pa_eV": {"rev-vdW-DF2": [-1.19, -0.86, -0.53], "r²SCAN+rVV10": [-1.57, -1.25, -0.92], "optB88-vdW": [-1.18, -0.85, -0.53]}, "log10_rate_constant_per_s": {"rev-vdW-DF2": [-8.9, -3.8, -0.3], "r²SCAN+rVV10": [-13.0, -7.2, -3.2], "optB88-vdW": [-8.8, -3.8, -0.3], "range": [4.2, 3.4, 2.9]}, "unbound_at_this_structure_or_too_weakly_bound_for_a_rate_in": ["RPBE"]}, "in_rev-vdW-DF2": {"bonded": "Al to 1 Al and 2 Ru; C to 1 Ru; H to 1 Ru", "bonds_to_the_slab_Å": {"Al1–Ru(s)": [2.56, 2.65], "Al1–Al(s)": [2.68], "C2–Ru(s)": [2.29], "H6–Ru(s)": [1.97]}, "own_bonds_Å": {"Al1–C2": 2.27, "Al1–H4": 1.98, "C2–C5": 1.54, "C5–H6": 1.15, "C5–C7": 1.52, "C5–C11": 1.53, "Al1–C15": 2.02, "C15–H17": 1.14, "C15–C18": 1.55, "C18–C20": 1.53, "C18–C24": 1.53, "Al1–C28": 2.02, "C28–C31": 1.53, "C31–H32": 1.15, "C31–C33": 1.53, "C31–C37": 1.52}, "bader_charge_e": 0.16, "bader_charges_e": {"Al1": 2.08, "C2": -0.4, "C5": 0.08, "C7": 0.02, "C11": 0.02, "C15": -0.67, "C18": 0.08, "C20": 0.0, "C24": 0.03, "C28": -0.64, "C31": 0.07, "C33": 0.02, "C37": 0.02}, "work_function_eV": {"clean": 4.91, "with_it": 4.29}, "d_band_centre_of_the_bonded_atoms_when_clean_eV": -0.83, "largest_move_of_a_slab_atom_Å": 0.23, "wavenumbers_cm-1": "40 51 54 70 87 91 94 101 106 112 122 132 150 163 199 208 215 232 235 252 257 263 280 287 306 319 348 376 389 390 412 425 427 506 521 573 590 624 649 801 803 810 862 870 883 917 921 927 934 940 942 965 983 1003 1038 1041 1045 1103 1118 1132 1133 1145 1149 1157 1164 1203 1219 1228 1238 1269 1275 1304 1322 1340 1341 1345 1357 1360 1365 1372 1381 1388 1414 1420 1426 1426 1428 1437 1438 1440 1444 1446 1447 2369 2443 2483 2637 2711 2841 2862 2915 2916 2918 2923 2926 2927 2929 2943 2946 2974 2978 2984 2986 2987 2994 2995 2996 3000 3002 3004", "poses_and_their_eV_above_it_on_the_structures_mesh": [["Al to 1 Al and 2 Ru; C to 1 Ru; H to 1 Ru", 0.0], ["Al to 1 Al and 2 Ru; C to 1 Ru; H to 1 Ru", 0.15]], "structure_Å": "Al1 0.00 0.00 2.14; C2 -1.10 -1.97 2.40; H3 -0.42 -2.84 2.44; H4 -0.75 -1.40 3.32; C5 -2.50 -2.44 2.83; H6 -3.07 -2.87 1.93; C7 -3.38 -1.33 3.39; H8 -2.93 -0.93 4.32; H9 -4.39 -1.71 3.63; H10 -3.49 -0.49 2.69; C11 -2.40 -3.62 3.81; H12 -1.84 -4.45 3.37; H13 -3.40 -3.99 4.08; H14 -1.89 -3.30 4.73; C15 1.92 -0.26 2.71; H16 2.12 0.53 3.45; H17 2.73 -0.02 1.94; C18 2.24 -1.66 3.31; H19 1.67 -2.43 2.76; C20 3.71 -2.06 3.21; H21 4.02 -2.19 2.14; H22 3.90 -3.01 3.72; H23 4.37 -1.28 3.63; C24 1.79 -1.70 4.77; H25 0.73 -1.39 4.89; H26 2.40 -1.01 5.38; H27 1.90 -2.71 5.19; C28 -1.02 1.40 3.17; H29 -0.93 1.13 4.25; H30 -2.10 1.29 2.93; C31 -0.65 2.89 3.05; H32 -0.67 3.15 1.93; C33 -1.69 3.80 3.71; H34 -1.44 4.86 3.55; H35 -2.69 3.61 3.30; H36 -1.72 3.61 4.79; C37 0.75 3.20 3.55; H38 0.98 4.27 3.46; H39 1.52 2.64 2.99; H40 0.85 2.91 4.61; Al(s) -0.80 1.19 -0.12; Ru(s) 1.70 0.35 0.15; Ru(s) -0.85 -1.41 0.19; Ru(s) -3.23 -3.13 -0.02"}, "run_times": ["a search for a fragment's poses with the learned potential PET-MAD (152 atoms): 2,603 s on 16 vCPUs (Intel Xeon).", "relaxations with a learned potential, and not DFT (152 atoms): 43 s on one shared H100.", "rev-vdW-DF2 relaxation of a slab, 5 runs (112 to 152 atoms): 59 to 934 s each on 16 vCPUs (AMD EPYC, Intel Xeon).", "rev-vdW-DF2 single point on a slab, with a search for lower electronic states, 3 runs (112 to 152 atoms): 43 to 1,091 s each on 16 vCPUs (AMD EPYC, Intel Xeon).", "r²SCAN+rVV10 single point on a slab, with a search for lower electronic states, 2 runs (112 to 152 atoms): 177 to 829 s each on 16 vCPUs (AMD EPYC, Intel Xeon).", "optB88-vdW single point on a slab, with a search for lower electronic states, 2 runs (112 to 152 atoms): 109 to 302 s each on 16 vCPUs (AMD EPYC, Intel Xeon).", "RPBE single point on a slab, with a search for lower electronic states, 2 runs (112 to 152 atoms): 69 to 146 s each on 16 vCPUs (AMD EPYC, Intel Xeon).", "rev-vdW-DF2 force constants of an adsorbate by finite differences in the DFT code, 7 runs (152 atoms): 745 to 2,024 s each on 16 vCPUs (AMD EPYC, Intel Xeon)."]}